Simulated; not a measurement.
{"formula": "LiSrBO3", "space_group": "P2_1/c", "property": "relaxed structure and ground state", "method": {"name": "optB86b-vdW", "program": "VASP 6.6.1", "in_general": "The crystal is relaxed with density functional theory in VASP, a plane-wave PAW code, using optB86b-vdW, a nonlocal van der Waals functional, with spin. DFT starts from a learned potential's guess (PET-MAD or PET-OMat) where that lies near the starting structure, and from the starting structure too where the guess goes far. A few collinear magnetic orders are tried wherever a moment survives, and the relaxation keeps the starting symmetry unless such an order lowers it. All this is at 0 K, for perfectly ordered crystals, without zero-point energy, spin–orbit coupling or a Hubbard U. VASP gives the energies, forces and stresses, and our own optimiser moves the atoms and the cell, with the stress corrected for the finite cutoff."}, "values": {"volume_Å3_per_atom": 11.69, "density_g_per_cm3": 3.63, "formation_energy_eV_per_atom": -2.805, "band_gap_eV": 4.57, "least_direct_gap_eV": 4.82, "magnetic_order": "none"}, "structure": {"cell": {"a": 6.435, "b": 6.731, "c": 7.658, "beta": 122.23}, "sites": [["Li", "4e", 0.093, 0.0908, 0.1951], ["Sr", "4e", 0.3333, 0.6248, 0.1361], ["B", "4e", 0.237, 0.1362, 0.926], ["O", "4e", 0.0575, 0.1143, 0.7162], ["O", "4e", 0.2601, 0.5107, 0.5624], ["O", "4e", 0.3859, 0.1975, 0.4935]], "relaxed_in": "optB86b-vdW", "starting_structure": "a measured one from the Crystallography Open Database", "before_relaxation": {"space_group": "P2_1/c", "cell": {"a": 6.48, "b": 6.68, "c": 7.702, "beta": 123.11}, "sites": [["Li", "4e", 0.0928, 0.0914, 0.193], ["Sr", "4e", 0.3344, 0.6238, 0.1324], ["B", "4e", 0.2384, 0.1326, 0.927], ["O", "4e", 0.0618, 0.1105, 0.7178], ["O", "4e", 0.2596, 0.5103, 0.5633], ["O", "4e", 0.3867, 0.2007, 0.494]]}}, "measured": ["Measured at an unlisted temperature: a = 6.480 Å, b = 6.680 Å, c = 7.702 Å and β = 123.11° (Cheng et al., Chemistry of Materials 13, 1841, 2001; COD 4001744). The relaxed volume is 0.5% larger. In the measured cell, the relaxed fractional coordinates put every atom within 0.04 Å of its measured place."], "notes_on_the_results": {"notes": ["Relaxed LiSrBO₃: space group P2_1/c, 24 atoms in the primitive cell, 11.69 Å³ per atom, 3.63 g/cm³", "Neighbours: Li has 5 O at 1.96 to 2.17 Å. Sr has 7 O at 2.51 to 2.70 Å. B has 3 O (1 at 1.38, 1 at 1.39 and 1 at 1.40 Å). O1 has 1 B at 1.40 Å, 2 Li at 2.00 and 2.01 Å and 2 Sr at 2.52 and 2.70 Å. O2 has 1 B at 1.39 Å, 2 Li at 1.96 and 2.14 Å and 2 Sr at 2.51 and 2.56 Å. O3 has 1 B at 1.38 Å, 1 Li at 2.17 Å and 3 Sr (2 at 2.53 and 1 at 2.70 Å). The shortest Li–B distance is 2.37 Å, Li–Li 2.84 Å, Sr–B 3.00 Å, Li–Sr 3.19 Å and Sr–Sr 3.87 Å.", "Formation energy: −2.805 eV per atom, from bcc Li (space group Im-3m), fcc Sr (space group Fm-3m), α-rhombohedral B (space group R-3m) and O₂ molecules.", "Magnetism: no moments survive from a start with parallel spins.", "Band gap (optB86b-vdW): 4.57 eV, indirect, from the zone-boundary point k = (0.5, 0, 0) to Γ. The least direct gap is 4.82 eV, at a point near k = (0.02, 0, 0.06). Here k is in the reciprocal axes of the conventional cell."]}, "run_times": {"this_calculation": ["The learned potential PET-MAD, first guess at the structure, which DFT may not use (24 atoms): 10 s on 4 vCPUs (Intel Xeon).", "VASP, optB86b-vdW single point, 2 runs (24 atoms): 86 s (3×3×3 k-mesh, spin-polarised, light settings) and 2.0 min (72 k-points) on 32 vCPUs (AMD EPYC).", "The learned potential PET-OMat, finite-difference Hessian to precondition DFT's relaxation (24 atoms): 11 s on 4 vCPUs (AMD EPYC).", "VASP, optB86b-vdW relaxation (24 atoms, 3×3×3 k-mesh, 5 steps): 3.7 min on 32 vCPUs (AMD EPYC).", "VASP, optB86b-vdW single point with band energies (24 atoms, 36 k-points, bands at 109 k-points): 2.5 min on 32 vCPUs (AMD EPYC).", "Together these used 5.1 vCPU-hours."]}}